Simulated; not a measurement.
{"material": "amorphous Si₀.₈Ta₀.₂O₁.₈N₀.₂ on 4H-SiC", "family": "amorphous insulators on GaN and silicon carbide", "design": {"channel": "4H-SiC", "host": "Si", "guest": "Ta", "share": 0.2, "nitrogen": 0.1}, "what": "one periodic stack of amorphous Si₀.₈Ta₀.₂O₁.₈N₀.₂ and 4H-SiC(0001), with two interfaces", "formula": "Ta7C120H24N9O72Si148", "method": "Quenched from the melt with the learned potential PET-MAD, and partly relaxed in r²SCAN with the channel's inner planes held. The barriers use this stack's line-up, HSE06 edges for the channel, and dielectric-dependent PBE0 edges for the vibrating glass. The channel is two mirrored halves, whose backs are capped with hydrogen and face each other across a gap.", "check_against_measurements": {"summary": "Barriers for holes were compared with 18 photoemission values from three groups, mostly of simple oxides on GaN. A change of insulator within one group's values was 0.63 eV off, against 1.03 eV for predicting no change, but among the metal oxides alone it was hardly better than predicting no change. Barriers for electrons failed the same check (1.6 eV off, no better than no change), and oxynitrides, the interface's own dipole and the other properties are unchecked.", "properties": {"barrier for holes": {"bar": "missed, with an error in a change of 0.63 eV, where 0.5 was allowed and predicting no change gives 1.03", "least_change_taken_as_resolved": "0.65 eV"}}, "failed": {"barrier for electrons": "an error in a change of 1.63 eV, against a bar of 0.50 and 1.60 for predicting no change"}}, "known_limit": "Against 12 measured cases on GaN and SiC, ten of this method's conduction edges were within about 0.8 eV, as often high as low. MgO's was about 3 eV too low, and that of an oxide of Al and Ti 1.5 eV too high. So a change in the barrier for electrons between insulators was no better than predicting none.", "caveats": ["By our own rule, a cell is partly crystallised if its cations' strongest Bragg peak is over half a perfect crystal's. Glassy ones have 0.15 to 0.4 of it, and some lie between.", "The hybrid's gaps of these glasses can miss those of real films by about 2 eV either way. Silica's is 9.9 eV against a measured 8.9 (Afanas'ev and Stesmans, 2000), and MgO's barriers on GaN are 2.3 eV for holes and 0.1 for electrons, against a measured 1.2 and 2.8 (Supardan and colleagues, 2019)."], "against_photoemission": "This very pair wasn't compared. In the check's SiO₂ on 4H-SiC, the insulator's conduction edge over the channel's valence edge is 0.13 eV above one group's measured value, and the barrier for holes is 0.88 eV above one group's measured value. Nitrogen moves the valence edge, and this design may miss by another amount.", "quench_ps": 13.8, "partly_crystallised": false, "strongest_bragg_peak_of_the_cations": 0.229, "barriers_ev": {"electrons": 2.691, "holes": 1.588}, "r2scan_gap_at_one_k_point_ev": 0.659, "largest_force_left_ev_angstrom": 0.103, "structure_from_learned_potential": {"lattice_angstrom": [[9.228, 5.328, 0.0], [-9.228, 5.328, 0.0], [0.0, 0.0, 45.773]], "sites_fractional": [["Si", 0.9996, 0.5027, 0.5917], ["Si", 0.1692, 0.8402, 0.5973], ["Si", 0.0078, 0.0041, 0.5982], ["Si", 0.1674, 0.3446, 0.6006], ["Si", 0.3363, 0.6721, 0.5963], ["Si", 0.3353, 0.1693, 0.5976], ["Si", 0.4937, 0.5004, 0.5994], ["Si", 0.6615, 0.8344, 0.6005], ["Si", 0.503, 0.0042, 0.5987], ["Si", 0.6685, 0.3315, 0.5992], ["Si", 0.8358, 0.6778, 0.6027], ["Si", 0.8369, 0.1655, 0.5975], ["C", 0.1669, 0.6699, 0.585], ["C", 0.337, 0.0033, 0.5836], ["C", 0.1696, 0.1771, 0.5852], ["C", 0.3315, 0.5034, 0.584], ["C", 0.5003, 0.8378, 0.5841], ["C", 0.5035, 0.3373, 0.586], ["C", 0.6656, 0.6678, 0.5873], ["C", 0.8344, 0.9977, 0.5857], ["C", 0.6704, 0.1677, 0.5846], ["C", 0.8331, 0.5063, 0.5872], ["C", 0.9996, 0.8338, 0.5845], ["C", 0.0001, 0.3359, 0.5844], ["Si", 0.167, 0.6677, 0.5427], ["Si", 0.3341, 0.0008, 0.5432], ["Si", 0.1672, 0.1691, 0.544], ["Si", 0.3331, 0.4997, 0.5433], ["Si", 0.5006, 0.8344, 0.5434], ["Si", 0.5004, 0.3339, 0.5441], ["Si", 0.6668, 0.6672, 0.5449], ["Si", 0.8329, 0.9985, 0.5441], ["Si", 0.6666, 0.1661, 0.5435], ["Si", 0.8326, 0.5016, 0.5438], ["Si", 0.9991, 0.8332, 0.5437], ["Si", 0.0004, 0.3331, 0.5428], ["C", 0.1667, 0.5, 0.5301], ["C", 0.3333, 0.8333, 0.5301], ["C", 0.1667, 1.0, 0.5301], ["C", 0.3333, 0.3333, 0.5301], ["C", 0.5, 0.6667, 0.5301], ["C", 0.5, 0.1667, 0.5301], ["C", 0.6667, 0.5, 0.5301], ["C", 0.8333, 0.8333, 0.5301], ["C", 0.6667, 1.0, 0.5301], ["C", 0.8333, 0.3333, 0.5301], ["C", 0.0, 0.6667, 0.5301], ["C", 0.0, 0.1667, 0.5301], ["Si", 0.1667, 0.5, 0.4887], ["Si", 0.3333, 0.8333, 0.4887], ["Si", 0.1667, 1.0, 0.4887], ["Si", 0.3333, 0.3333, 0.4887], ["Si", 0.5, 0.6667, 0.4887], ["Si", 0.5, 0.1667, 0.4887], ["Si", 0.6667, 0.5, 0.4887], ["Si", 0.8333, 0.8333, 0.4887], ["Si", 0.6667, 1.0, 0.4887], ["Si", 0.8333, 0.3333, 0.4887], ["Si", 0.0, 0.6667, 0.4887], ["Si", 0.0, 0.1667, 0.4887], ["C", 0.1667, 0.6667, 0.4749], ["C", 0.3333, 0.0, 0.4749], ["C", 0.1667, 0.1667, 0.4749], ["C", 0.3333, 0.5, 0.4749], ["C", 0.5, 0.8333, 0.4749], ["C", 0.5, 0.3333, 0.4749], ["C", 0.6667, 0.6667, 0.4749], ["C", 0.8333, 0.0, 0.4749], ["C", 0.6667, 0.1667, 0.4749], ["C", 0.8333, 0.5, 0.4749], ["C", 0.0, 0.8333, 0.4749], ["C", 0.0, 0.3333, 0.4749], ["Si", 0.1667, 0.6667, 0.4337], ["Si", 0.3333, 0.0, 0.4337], ["Si", 0.1667, 0.1667, 0.4337], ["Si", 0.3333, 0.5, 0.4337], ["Si", 0.5, 0.8333, 0.4337], ["Si", 0.5, 0.3333, 0.4337], ["Si", 0.6667, 0.6667, 0.4337], ["Si", 0.8333, 0.0, 0.4337], ["Si", 0.6667, 0.1667, 0.4337], ["Si", 0.8333, 0.5, 0.4337], ["Si", 0.0, 0.8333, 0.4337], ["Si", 0.0, 0.3333, 0.4337], ["C", 1.0, 0.5, 0.42], ["C", 0.1667, 0.8333, 0.42], ["C", 0.0, 0.0, 0.42], ["C", 0.1667, 0.3333, 0.42], ["C", 0.3333, 0.6667, 0.42], ["C", 0.3333, 0.1667, 0.42], ["C", 0.5, 0.5, 0.42], ["C", 0.6667, 0.8333, 0.42], ["C", 0.5, 1.0, 0.42], ["C", 0.6667, 0.3333, 0.42], ["C", 0.8333, 0.6667, 0.42], ["C", 0.8333, 0.1667, 0.42], ["Si", 1.0, 0.5, 0.3787], ["Si", 0.1667, 0.8333, 0.3787], ["Si", 0.0, 0.0, 0.3787], ["Si", 0.1667, 0.3333, 0.3787], ["Si", 0.3333, 0.6667, 0.3787], ["Si", 0.3333, 0.1667, 0.3787], ["Si", 0.5, 0.5, 0.3787], ["Si", 0.6667, 0.8333, 0.3787], ["Si", 0.5, 1.0, 0.3787], ["Si", 0.6667, 0.3333, 0.3787], ["Si", 0.8333, 0.6667, 0.3787], ["Si", 0.8333, 0.1667, 0.3787], ["C", 0.1667, 0.6667, 0.3649], ["C", 0.3333, 0.0, 0.3649], ["C", 0.1667, 0.1667, 0.3649], ["C", 0.3333, 0.5, 0.3649], ["C", 0.5, 0.8333, 0.3649], ["C", 0.5, 0.3333, 0.3649], ["C", 0.6667, 0.6667, 0.3649], ["C", 0.8333, 0.0, 0.3649], ["C", 0.6667, 0.1667, 0.3649], ["C", 0.8333, 0.5, 0.3649], ["C", 0.0, 0.8333, 0.3649], ["C", 0.0, 0.3333, 0.3649], ["H", 0.1667, 0.6667, 0.3415], ["H", 0.3333, 0.0, 0.3415], ["H", 0.1667, 0.1667, 0.3415], ["H", 0.3333, 0.5, 0.3415], ["H", 0.5, 0.8333, 0.3415], ["H", 0.5, 0.3333, 0.3415], ["H", 0.6667, 0.6667, 0.3415], ["H", 0.8333, 0.0, 0.3415], ["H", 0.6667, 0.1667, 0.3415], ["H", 0.8333, 0.5, 0.3415], ["H", 0.0, 0.8333, 0.3415], ["H", 0.0, 0.3333, 0.3415], ["Si", 0.9977, 0.496, 0.9984], ["Si", 0.1651, 0.8372, 0.0005], ["Si", 0.999, 0.0001, 0.002], ["Si", 0.164, 0.333, 0.0005], ["Si", 0.3346, 0.6725, 0.9985], ["Si", 0.3299, 0.1643, 0.0005], ["Si", 0.5034, 0.5059, 0.998], ["Si", 0.6638, 0.8336, 0.001], ["Si", 0.5002, 0.9991, 0.001], ["Si", 0.6579, 0.3308, 0.9967], ["Si", 0.8303, 0.6715, 0.9986], ["Si", 0.8318, 0.167, 0.0015], ["C", 0.1641, 0.6662, 0.0118], ["C", 0.3342, 0.0013, 0.0142], ["C", 0.1667, 0.1683, 0.0143], ["C", 0.3339, 0.5027, 0.0114], ["C", 0.4984, 0.8335, 0.015], ["C", 0.4967, 0.3352, 0.0122], ["C", 0.6655, 0.6675, 0.0142], ["C", 0.8313, 0.0001, 0.0141], ["C", 0.6649, 0.1696, 0.013], ["C", 0.8297, 0.4997, 0.0102], ["C", 0.9968, 0.8319, 0.0144], ["C", 0.9992, 0.3341, 0.0149], ["Si", 0.1662, 0.6663, 0.0543], ["Si", 0.3336, 0.0003, 0.0553], ["Si", 0.167, 0.1673, 0.0554], ["Si", 0.334, 0.501, 0.0542], ["Si", 0.4995, 0.8331, 0.0555], ["Si", 0.4997, 0.3341, 0.0544], ["Si", 0.6664, 0.6666, 0.0551], ["Si", 0.8327, 0.9999, 0.0553], ["Si", 0.6662, 0.1678, 0.0547], ["Si", 0.8324, 0.4997, 0.0537], ["Si", 0.9989, 0.8324, 0.0553], ["Si", 0.0, 0.3338, 0.0554], ["C", 0.1667, 0.5, 0.0686], ["C", 0.3333, 0.8333, 0.0686], ["C", 0.1667, 1.0, 0.0686], ["C", 0.3333, 0.3333, 0.0686], ["C", 0.5, 0.6667, 0.0686], ["C", 0.5, 0.1667, 0.0686], ["C", 0.6667, 0.5, 0.0686], ["C", 0.8333, 0.8333, 0.0686], ["C", 0.6667, 1.0, 0.0686], ["C", 0.8333, 0.3333, 0.0686], ["C", 0.0, 0.6667, 0.0686], ["C", 0.0, 0.1667, 0.0686], ["Si", 0.1667, 0.5, 0.11], ["Si", 0.3333, 0.8333, 0.11], ["Si", 0.1667, 1.0, 0.11], ["Si", 0.3333, 0.3333, 0.11], ["Si", 0.5, 0.6667, 0.11], ["Si", 0.5, 0.1667, 0.11], ["Si", 0.6667, 0.5, 0.11], ["Si", 0.8333, 0.8333, 0.11], ["Si", 0.6667, 1.0, 0.11], ["Si", 0.8333, 0.3333, 0.11], ["Si", 0.0, 0.6667, 0.11], ["Si", 0.0, 0.1667, 0.11], ["C", 0.1667, 0.6667, 0.1238], ["C", 0.3333, 0.0, 0.1238], ["C", 0.1667, 0.1667, 0.1238], ["C", 0.3333, 0.5, 0.1238], ["C", 0.5, 0.8333, 0.1238], ["C", 0.5, 0.3333, 0.1238], ["C", 0.6667, 0.6667, 0.1238], ["C", 0.8333, 0.0, 0.1238], ["C", 0.6667, 0.1667, 0.1238], ["C", 0.8333, 0.5, 0.1238], ["C", 0.0, 0.8333, 0.1238], ["C", 0.0, 0.3333, 0.1238], ["Si", 0.1667, 0.6667, 0.165], ["Si", 0.3333, 0.0, 0.165], ["Si", 0.1667, 0.1667, 0.165], ["Si", 0.3333, 0.5, 0.165], ["Si", 0.5, 0.8333, 0.165], ["Si", 0.5, 0.3333, 0.165], ["Si", 0.6667, 0.6667, 0.165], ["Si", 0.8333, 0.0, 0.165], ["Si", 0.6667, 0.1667, 0.165], ["Si", 0.8333, 0.5, 0.165], ["Si", 0.0, 0.8333, 0.165], ["Si", 0.0, 0.3333, 0.165], ["C", 1.0, 0.5, 0.1787], ["C", 0.1667, 0.8333, 0.1787], ["C", 0.0, 0.0, 0.1787], ["C", 0.1667, 0.3333, 0.1787], ["C", 0.3333, 0.6667, 0.1787], ["C", 0.3333, 0.1667, 0.1787], ["C", 0.5, 0.5, 0.1787], ["C", 0.6667, 0.8333, 0.1787], ["C", 0.5, 1.0, 0.1787], ["C", 0.6667, 0.3333, 0.1787], ["C", 0.8333, 0.6667, 0.1787], ["C", 0.8333, 0.1667, 0.1787], ["Si", 1.0, 0.5, 0.22], ["Si", 0.1667, 0.8333, 0.22], ["Si", 0.0, 0.0, 0.22], ["Si", 0.1667, 0.3333, 0.22], ["Si", 0.3333, 0.6667, 0.22], ["Si", 0.3333, 0.1667, 0.22], ["Si", 0.5, 0.5, 0.22], ["Si", 0.6667, 0.8333, 0.22], ["Si", 0.5, 1.0, 0.22], ["Si", 0.6667, 0.3333, 0.22], ["Si", 0.8333, 0.6667, 0.22], ["Si", 0.8333, 0.1667, 0.22], ["C", 0.1667, 0.6667, 0.2338], ["C", 0.3333, 0.0, 0.2338], ["C", 0.1667, 0.1667, 0.2338], ["C", 0.3333, 0.5, 0.2338], ["C", 0.5, 0.8333, 0.2338], ["C", 0.5, 0.3333, 0.2338], ["C", 0.6667, 0.6667, 0.2338], ["C", 0.8333, 0.0, 0.2338], ["C", 0.6667, 0.1667, 0.2338], ["C", 0.8333, 0.5, 0.2338], ["C", 0.0, 0.8333, 0.2338], ["C", 0.0, 0.3333, 0.2338], ["H", 0.1667, 0.6667, 0.2572], ["H", 0.3333, 0.0, 0.2572], ["H", 0.1667, 0.1667, 0.2572], ["H", 0.3333, 0.5, 0.2572], ["H", 0.5, 0.8333, 0.2572], ["H", 0.5, 0.3333, 0.2572], ["H", 0.6667, 0.6667, 0.2572], ["H", 0.8333, 0.0, 0.2572], ["H", 0.6667, 0.1667, 0.2572], ["H", 0.8333, 0.5, 0.2572], ["H", 0.0, 0.8333, 0.2572], ["H", 0.0, 0.3333, 0.2572], ["N", 0.4191, 0.0339, 0.7366], ["O", 0.209, 0.787, 0.8215], ["Si", 0.9935, 0.2649, 0.6581], ["O", 0.2079, 0.3716, 0.8832], ["Ta", 0.0767, 0.1815, 0.8979], ["O", 0.8938, 0.5665, 0.75], ["N", 0.296, 0.8438, 0.8764], ["Si", 0.5067, 0.5594, 0.7002], ["O", 0.0156, 0.4122, 0.7487], ["O", 0.5826, 0.7923, 0.7588], ["Ta", 0.605, 0.7533, 0.8765], ["O", 0.9021, 0.6543, 0.6946], ["O", 0.9867, 0.1144, 0.8622], ["O", 0.34, 0.7593, 0.7323], ["Si", 0.5752, 0.4312, 0.8685], ["O", 0.6479, 0.0021, 0.6821], ["O", 0.8263, 0.3447, 0.7898], ["N", 0.1875, 0.0098, 0.6827], ["O", 0.4156, 0.6261, 0.8911], ["Si", 0.5333, 0.2136, 0.7269], ["Si", 0.0577, 0.0421, 0.6932], ["O", 0.0035, 0.6587, 0.8701], ["N", 0.6463, 0.821, 0.9633], ["N", 0.4865, 0.115, 0.9111], ["Si", 0.393, 0.012, 0.7737], ["O", 0.7222, 0.7032, 0.7895], ["Si", 0.8234, 0.7553, 0.8189], ["O", 0.1548, 0.5881, 0.9041], ["O", 0.6983, 0.2937, 0.7416], ["Si", 0.2871, 0.2844, 0.7292], ["O", 0.1646, 0.8622, 0.9659], ["O", 0.3364, 0.6706, 0.6324], ["O", 0.5706, 0.5866, 0.7335], ["O", 0.8307, 0.1408, 0.824], ["Si", 0.4138, 0.7552, 0.7629], ["O", 0.9236, 0.4165, 0.8411], ["Si", 0.5066, 0.8438, 0.9502], ["O", 0.4802, 0.3179, 0.8427], ["O", 0.5192, 0.0086, 0.6347], ["Si", 0.6848, 0.7167, 0.7556], ["O", 0.4481, 0.489, 0.634], ["O", 0.9833, 0.9904, 0.914], ["O", 0.0111, 0.0029, 0.9669], ["Si", 0.8742, 0.5301, 0.852], ["O", 0.5896, 0.5837, 0.8589], ["Si", 0.1543, 0.4347, 0.7693], ["O", 0.1797, 0.8567, 0.6324], ["O", 0.2398, 0.3632, 0.7537], ["Ta", 0.4945, 0.8449, 0.6649], ["O", 0.8461, 0.1795, 0.9658], ["Ta", 0.4682, 0.2515, 0.9313], ["O", 0.4813, 0.8162, 0.8478], ["Si", 0.2965, 0.8747, 0.7179], ["O", 0.1005, 0.823, 0.9146], ["O", 0.825, 0.6071, 0.8277], ["O", 0.2219, 0.9536, 0.7799], ["Ta", 0.6832, 0.1952, 0.6656], ["O", 0.2274, 0.5831, 0.8497], ["O", 0.5273, 0.1038, 0.8496], ["Si", 0.1883, 0.0031, 0.6477], ["O", 0.0258, 0.1643, 0.678], ["O", 0.4327, 0.8885, 0.7835], ["Si", 0.135, 0.7256, 0.8934], ["O", 0.6213, 0.3149, 0.961], ["O", 0.044, 0.0047, 0.6323], ["O", 0.5308, 0.528, 0.9614], ["N", 0.4225, 0.6381, 0.68], ["O", 0.8654, 0.1716, 0.6326], ["Si", 0.991, 0.3147, 0.9518], ["O", 0.0747, 0.3584, 0.8003], ["Si", 0.3061, 0.7569, 0.845], ["O", 0.895, 0.8911, 0.6849], ["O", 0.2459, 0.1646, 0.9148], ["O", 0.6813, 0.716, 0.9127], ["O", 0.843, 0.6954, 0.6384], ["O", 0.2897, 0.5993, 0.7765], ["O", 0.8464, 0.777, 0.74], ["O", 0.9819, 0.2662, 0.9181], ["Si", 0.4395, 0.1609, 0.8298], ["O", 0.7302, 0.4391, 0.8718], ["Si", 0.9161, 0.3126, 0.8143], ["O", 0.6321, 0.8306, 0.6351], ["Si", 0.3334, 0.5281, 0.6506], ["N", 0.7677, 0.8452, 0.8427], ["O", 0.3191, 0.1513, 0.964], ["Si", 0.8214, 0.0243, 0.8485], ["N", 0.1583, 0.3832, 0.6388], ["O", 0.3475, 0.8674, 0.6841], ["O", 0.3273, 0.147, 0.6325], ["O", 0.6521, 0.6179, 0.6801], ["Si", 0.9469, 0.7055, 0.7286], ["Si", 0.8247, 0.7218, 0.6744], ["O", 0.5242, 0.87, 0.9154], ["O", 0.4793, 0.1529, 0.7955], ["Si", 0.2471, 0.5374, 0.8829], ["Ta", 0.4999, 0.9873, 0.8834], ["O", 0.6801, 0.3167, 0.6338], ["O", 0.892, 0.3177, 0.6749], ["N", 0.5776, 0.2296, 0.6911], ["O", 0.3562, 0.7017, 0.9628], ["O", 0.133, 0.1352, 0.7238], ["O", 0.1238, 0.8055, 0.7272], ["O", 0.4312, 0.2779, 0.7393], ["O", 0.8121, 0.6877, 0.9627], ["O", 0.3627, 0.3937, 0.7001], ["Si", 0.6698, 0.6866, 0.9478], ["Si", 0.8568, 0.4014, 0.7563], ["O", 0.2642, 0.0538, 0.8331], ["O", 0.1408, 0.3252, 0.9645], ["O", 0.5084, 0.9842, 0.9654], ["O", 0.5112, 0.3914, 0.9017], ["Ta", 0.1279, 0.9811, 0.9382], ["Si", 0.1646, 0.9101, 0.8131], ["O", 0.995, 0.4642, 0.9625], ["O", 0.9972, 0.867, 0.813], ["O", 0.7033, 0.994, 0.8753]]}, "structure_after_r2scan": {"lattice_angstrom": [[9.228, 5.328, 0.0], [-9.228, 5.328, 0.0], [0.0, 0.0, 45.773]], "sites_fractional": [["Si", 0.9997, 0.5016, 0.5921], ["Si", 0.1693, 0.8392, 0.5976], ["Si", 0.0075, 0.0025, 0.5984], ["Si", 0.1677, 0.3424, 0.6007], ["Si", 0.3366, 0.6705, 0.5966], ["Si", 0.3352, 0.1679, 0.598], ["Si", 0.4942, 0.4988, 0.5994], ["Si", 0.6624, 0.833, 0.6006], ["Si", 0.5024, 0.0021, 0.599], ["Si", 0.6684, 0.3302, 0.5998], ["Si", 0.8362, 0.6763, 0.6027], ["Si", 0.8373, 0.1644, 0.5977], ["C", 0.1674, 0.6691, 0.5852], ["C", 0.3371, 0.0024, 0.5838], ["C", 0.1695, 0.1753, 0.5852], ["C", 0.3318, 0.5023, 0.5841], ["C", 0.5003, 0.8363, 0.5843], ["C", 0.5033, 0.3358, 0.5861], ["C", 0.666, 0.6665, 0.5873], ["C", 0.8348, 0.9969, 0.5858], ["C", 0.6703, 0.1666, 0.5849], ["C", 0.8332, 0.5049, 0.5873], ["C", 0.9999, 0.8329, 0.5845], ["C", 0.0004, 0.3349, 0.5845], ["Si", 0.167, 0.6675, 0.5429], ["Si", 0.3342, 0.0006, 0.5434], ["Si", 0.1674, 0.169, 0.5441], ["Si", 0.333, 0.4996, 0.5435], ["Si", 0.5006, 0.8341, 0.5436], ["Si", 0.5004, 0.3335, 0.5443], ["Si", 0.667, 0.667, 0.545], ["Si", 0.8329, 0.9983, 0.5442], ["Si", 0.6664, 0.1657, 0.5438], ["Si", 0.8327, 0.5013, 0.5438], ["Si", 0.9991, 0.8331, 0.5439], ["Si", 0.0004, 0.3329, 0.5429], ["C", 0.1667, 0.5, 0.5301], ["C", 0.3333, 0.8333, 0.5301], ["C", 0.1667, 1.0, 0.5301], ["C", 0.3333, 0.3333, 0.5301], ["C", 0.5, 0.6667, 0.5301], ["C", 0.5, 0.1667, 0.5301], ["C", 0.6667, 0.5, 0.5301], ["C", 0.8333, 0.8333, 0.5301], ["C", 0.6667, 1.0, 0.5301], ["C", 0.8333, 0.3333, 0.5301], ["C", 0.0, 0.6667, 0.5301], ["C", 0.0, 0.1667, 0.5301], ["Si", 0.1667, 0.5, 0.4887], ["Si", 0.3333, 0.8333, 0.4887], ["Si", 0.1667, 1.0, 0.4887], ["Si", 0.3333, 0.3333, 0.4887], ["Si", 0.5, 0.6667, 0.4887], ["Si", 0.5, 0.1667, 0.4887], ["Si", 0.6667, 0.5, 0.4887], ["Si", 0.8333, 0.8333, 0.4887], ["Si", 0.6667, 1.0, 0.4887], ["Si", 0.8333, 0.3333, 0.4887], ["Si", 0.0, 0.6667, 0.4887], ["Si", 0.0, 0.1667, 0.4887], ["C", 0.1667, 0.6667, 0.4749], ["C", 0.3333, 0.0, 0.4749], ["C", 0.1667, 0.1667, 0.4749], ["C", 0.3333, 0.5, 0.4749], ["C", 0.5, 0.8333, 0.4749], ["C", 0.5, 0.3333, 0.4749], ["C", 0.6667, 0.6667, 0.4749], ["C", 0.8333, 0.0, 0.4749], ["C", 0.6667, 0.1667, 0.4749], ["C", 0.8333, 0.5, 0.4749], ["C", 0.0, 0.8333, 0.4749], ["C", 0.0, 0.3333, 0.4749], ["Si", 0.1667, 0.6667, 0.4337], ["Si", 0.3333, 0.0, 0.4337], ["Si", 0.1667, 0.1667, 0.4337], ["Si", 0.3333, 0.5, 0.4337], ["Si", 0.5, 0.8333, 0.4337], ["Si", 0.5, 0.3333, 0.4337], ["Si", 0.6667, 0.6667, 0.4337], ["Si", 0.8333, 0.0, 0.4337], ["Si", 0.6667, 0.1667, 0.4337], ["Si", 0.8333, 0.5, 0.4337], ["Si", 0.0, 0.8333, 0.4337], ["Si", 0.0, 0.3333, 0.4337], ["C", 1.0, 0.5, 0.42], ["C", 0.1667, 0.8333, 0.42], ["C", 0.0, 0.0, 0.42], ["C", 0.1667, 0.3333, 0.42], ["C", 0.3333, 0.6667, 0.42], ["C", 0.3333, 0.1667, 0.42], ["C", 0.5, 0.5, 0.42], ["C", 0.6667, 0.8333, 0.42], ["C", 0.5, 1.0, 0.42], ["C", 0.6667, 0.3333, 0.42], ["C", 0.8333, 0.6667, 0.42], ["C", 0.8333, 0.1667, 0.42], ["Si", 1.0, 0.5, 0.3787], ["Si", 0.1667, 0.8333, 0.3787], ["Si", 0.0, 0.0, 0.3787], ["Si", 0.1667, 0.3333, 0.3787], ["Si", 0.3333, 0.6667, 0.3787], ["Si", 0.3333, 0.1667, 0.3787], ["Si", 0.5, 0.5, 0.3787], ["Si", 0.6667, 0.8333, 0.3787], ["Si", 0.5, 1.0, 0.3787], ["Si", 0.6667, 0.3333, 0.3787], ["Si", 0.8333, 0.6667, 0.3787], ["Si", 0.8333, 0.1667, 0.3787], ["C", 0.1667, 0.6667, 0.3649], ["C", 0.3333, 0.0, 0.3649], ["C", 0.1667, 0.1667, 0.3649], ["C", 0.3333, 0.5, 0.3649], ["C", 0.5, 0.8333, 0.3649], ["C", 0.5, 0.3333, 0.3649], ["C", 0.6667, 0.6667, 0.3649], ["C", 0.8333, 0.0, 0.3649], ["C", 0.6667, 0.1667, 0.3649], ["C", 0.8333, 0.5, 0.3649], ["C", 0.0, 0.8333, 0.3649], ["C", 0.0, 0.3333, 0.3649], ["H", 0.1667, 0.6667, 0.3415], ["H", 0.3333, 0.0, 0.3415], ["H", 0.1667, 0.1667, 0.3415], ["H", 0.3333, 0.5, 0.3415], ["H", 0.5, 0.8333, 0.3415], ["H", 0.5, 0.3333, 0.3415], ["H", 0.6667, 0.6667, 0.3415], ["H", 0.8333, 0.0, 0.3415], ["H", 0.6667, 0.1667, 0.3415], ["H", 0.8333, 0.5, 0.3415], ["H", 0.0, 0.8333, 0.3415], ["H", 0.0, 0.3333, 0.3415], ["Si", 0.9973, 0.4932, 0.9983], ["Si", 0.1644, 0.8336, 0.001], ["Si", 0.9994, 0.9977, 0.0019], ["Si", 0.1635, 0.3304, 0.0006], ["Si", 0.3342, 0.6697, 0.999], ["Si", 0.3295, 0.1612, 0.0005], ["Si", 0.5032, 0.5034, 0.9983], ["Si", 0.6642, 0.831, 0.0013], ["Si", 0.5, 0.9962, 0.0013], ["Si", 0.6571, 0.327, 0.9968], ["Si", 0.8304, 0.6688, 0.9991], ["Si", 0.8316, 0.1649, 0.0016], ["C", 0.1636, 0.6633, 0.0121], ["C", 0.334, 0.9985, 0.0144], ["C", 0.1666, 0.1661, 0.0143], ["C", 0.3334, 0.5001, 0.0116], ["C", 0.4986, 0.8312, 0.0154], ["C", 0.4963, 0.3326, 0.0123], ["C", 0.6657, 0.6652, 0.0146], ["C", 0.8318, 0.9982, 0.0141], ["C", 0.6646, 0.1669, 0.0133], ["C", 0.8294, 0.4971, 0.0101], ["C", 0.9966, 0.8297, 0.0147], ["C", 0.9989, 0.3321, 0.0151], ["Si", 0.1659, 0.6655, 0.0543], ["Si", 0.3337, 0.9998, 0.0552], ["Si", 0.167, 0.1668, 0.0552], ["Si", 0.3338, 0.5003, 0.0542], ["Si", 0.4995, 0.8326, 0.0556], ["Si", 0.4994, 0.3334, 0.0543], ["Si", 0.6664, 0.6662, 0.0551], ["Si", 0.8329, 0.9994, 0.0552], ["Si", 0.6662, 0.1673, 0.0547], ["Si", 0.8323, 0.4991, 0.0536], ["Si", 0.9987, 0.832, 0.0553], ["Si", 0.9999, 0.3334, 0.0554], ["C", 0.1667, 0.5, 0.0686], ["C", 0.3333, 0.8333, 0.0686], ["C", 0.1667, 1.0, 0.0686], ["C", 0.3333, 0.3333, 0.0686], ["C", 0.5, 0.6667, 0.0686], ["C", 0.5, 0.1667, 0.0686], ["C", 0.6667, 0.5, 0.0686], ["C", 0.8333, 0.8333, 0.0686], ["C", 0.6667, 1.0, 0.0686], ["C", 0.8333, 0.3333, 0.0686], ["C", 0.0, 0.6667, 0.0686], ["C", 0.0, 0.1667, 0.0686], ["Si", 0.1667, 0.5, 0.11], ["Si", 0.3333, 0.8333, 0.11], ["Si", 0.1667, 1.0, 0.11], ["Si", 0.3333, 0.3333, 0.11], ["Si", 0.5, 0.6667, 0.11], ["Si", 0.5, 0.1667, 0.11], ["Si", 0.6667, 0.5, 0.11], ["Si", 0.8333, 0.8333, 0.11], ["Si", 0.6667, 1.0, 0.11], ["Si", 0.8333, 0.3333, 0.11], ["Si", 0.0, 0.6667, 0.11], ["Si", 0.0, 0.1667, 0.11], ["C", 0.1667, 0.6667, 0.1238], ["C", 0.3333, 0.0, 0.1238], ["C", 0.1667, 0.1667, 0.1238], ["C", 0.3333, 0.5, 0.1238], ["C", 0.5, 0.8333, 0.1238], ["C", 0.5, 0.3333, 0.1238], ["C", 0.6667, 0.6667, 0.1238], ["C", 0.8333, 0.0, 0.1238], ["C", 0.6667, 0.1667, 0.1238], ["C", 0.8333, 0.5, 0.1238], ["C", 0.0, 0.8333, 0.1238], ["C", 0.0, 0.3333, 0.1238], ["Si", 0.1667, 0.6667, 0.165], ["Si", 0.3333, 0.0, 0.165], ["Si", 0.1667, 0.1667, 0.165], ["Si", 0.3333, 0.5, 0.165], ["Si", 0.5, 0.8333, 0.165], ["Si", 0.5, 0.3333, 0.165], ["Si", 0.6667, 0.6667, 0.165], ["Si", 0.8333, 0.0, 0.165], ["Si", 0.6667, 0.1667, 0.165], ["Si", 0.8333, 0.5, 0.165], ["Si", 0.0, 0.8333, 0.165], ["Si", 0.0, 0.3333, 0.165], ["C", 1.0, 0.5, 0.1787], ["C", 0.1667, 0.8333, 0.1787], ["C", 0.0, 0.0, 0.1787], ["C", 0.1667, 0.3333, 0.1787], ["C", 0.3333, 0.6667, 0.1787], ["C", 0.3333, 0.1667, 0.1787], ["C", 0.5, 0.5, 0.1787], ["C", 0.6667, 0.8333, 0.1787], ["C", 0.5, 1.0, 0.1787], ["C", 0.6667, 0.3333, 0.1787], ["C", 0.8333, 0.6667, 0.1787], ["C", 0.8333, 0.1667, 0.1787], ["Si", 1.0, 0.5, 0.22], ["Si", 0.1667, 0.8333, 0.22], ["Si", 0.0, 0.0, 0.22], ["Si", 0.1667, 0.3333, 0.22], ["Si", 0.3333, 0.6667, 0.22], ["Si", 0.3333, 0.1667, 0.22], ["Si", 0.5, 0.5, 0.22], ["Si", 0.6667, 0.8333, 0.22], ["Si", 0.5, 1.0, 0.22], ["Si", 0.6667, 0.3333, 0.22], ["Si", 0.8333, 0.6667, 0.22], ["Si", 0.8333, 0.1667, 0.22], ["C", 0.1667, 0.6667, 0.2338], ["C", 0.3333, 0.0, 0.2338], ["C", 0.1667, 0.1667, 0.2338], ["C", 0.3333, 0.5, 0.2338], ["C", 0.5, 0.8333, 0.2338], ["C", 0.5, 0.3333, 0.2338], ["C", 0.6667, 0.6667, 0.2338], ["C", 0.8333, 0.0, 0.2338], ["C", 0.6667, 0.1667, 0.2338], ["C", 0.8333, 0.5, 0.2338], ["C", 0.0, 0.8333, 0.2338], ["C", 0.0, 0.3333, 0.2338], ["H", 0.1667, 0.6667, 0.2572], ["H", 0.3333, 0.0, 0.2572], ["H", 0.1667, 0.1667, 0.2572], ["H", 0.3333, 0.5, 0.2572], ["H", 0.5, 0.8333, 0.2572], ["H", 0.5, 0.3333, 0.2572], ["H", 0.6667, 0.6667, 0.2572], ["H", 0.8333, 0.0, 0.2572], ["H", 0.6667, 0.1667, 0.2572], ["H", 0.8333, 0.5, 0.2572], ["H", 0.0, 0.8333, 0.2572], ["H", 0.0, 0.3333, 0.2572], ["N", 0.4273, 0.0216, 0.7374], ["O", 0.2096, 0.7643, 0.8219], ["Si", 0.9942, 0.2622, 0.6585], ["O", 0.2137, 0.3572, 0.8854], ["Ta", 0.0732, 0.1674, 0.898], ["O", 0.8979, 0.5522, 0.7484], ["N", 0.2979, 0.8253, 0.8765], ["Si", 0.5113, 0.5511, 0.7], ["O", 0.0228, 0.4009, 0.7492], ["O", 0.5903, 0.7775, 0.7605], ["Ta", 0.608, 0.7365, 0.8759], ["O", 0.911, 0.652, 0.6937], ["O", 0.9862, 0.1022, 0.862], ["O", 0.35, 0.7473, 0.7334], ["Si", 0.5766, 0.4132, 0.869], ["O", 0.6511, 0.9986, 0.6818], ["O", 0.8333, 0.3357, 0.7897], ["N", 0.1852, 0.0049, 0.6827], ["O", 0.4212, 0.6132, 0.892], ["Si", 0.537, 0.2014, 0.7274], ["Si", 0.0574, 0.0382, 0.6934], ["O", 0.0027, 0.6342, 0.8721], ["N", 0.6458, 0.8155, 0.9638], ["N", 0.4838, 0.098, 0.9109], ["Si", 0.4016, 0.9992, 0.7744], ["O", 0.7281, 0.68, 0.7893], ["Si", 0.8286, 0.7365, 0.8188], ["O", 0.162, 0.5751, 0.9059], ["O", 0.7023, 0.2792, 0.7419], ["Si", 0.291, 0.2752, 0.7294], ["O", 0.1625, 0.8524, 0.9664], ["O", 0.3385, 0.668, 0.6328], ["O", 0.5769, 0.5759, 0.7332], ["O", 0.8321, 0.1239, 0.823], ["Si", 0.4221, 0.7421, 0.7642], ["O", 0.9226, 0.3944, 0.8418], ["Si", 0.507, 0.839, 0.9508], ["O", 0.4778, 0.297, 0.8442], ["O", 0.5173, 0.0034, 0.635], ["Si", 0.6917, 0.7019, 0.7558], ["O", 0.4479, 0.4843, 0.6339], ["O", 0.9808, 0.9759, 0.9139], ["O", 0.014, 0.9981, 0.9668], ["Si", 0.8752, 0.5093, 0.853], ["O", 0.5946, 0.5673, 0.8592], ["Si", 0.1605, 0.4233, 0.7701], ["O", 0.1806, 0.8552, 0.6327], ["O", 0.2495, 0.3547, 0.7548], ["Ta", 0.4981, 0.8409, 0.665], ["O", 0.8462, 0.1771, 0.9661], ["Ta", 0.4675, 0.2367, 0.9312], ["O", 0.4822, 0.794, 0.8478], ["Si", 0.3043, 0.8611, 0.7193], ["O", 0.1055, 0.8107, 0.9148], ["O", 0.8286, 0.5892, 0.8289], ["O", 0.2294, 0.9355, 0.7803], ["Ta", 0.6841, 0.1913, 0.6655], ["O", 0.2278, 0.5635, 0.8513], ["O", 0.5324, 0.0866, 0.8494], ["Si", 0.1876, 0.0011, 0.6479], ["O", 0.0235, 0.16, 0.6786], ["O", 0.4425, 0.8769, 0.7845], ["Si", 0.1386, 0.7095, 0.8941], ["O", 0.6196, 0.3055, 0.9612], ["O", 0.043, 0.0033, 0.6326], ["O", 0.5327, 0.5255, 0.962], ["N", 0.4276, 0.632, 0.6802], ["O", 0.8673, 0.1702, 0.6328], ["Si", 0.9908, 0.31, 0.9515], ["O", 0.0791, 0.3448, 0.8008], ["Si", 0.3077, 0.7367, 0.8454], ["O", 0.8942, 0.8856, 0.686], ["O", 0.2433, 0.1493, 0.9148], ["O", 0.6835, 0.7068, 0.913], ["O", 0.8461, 0.6934, 0.6383], ["O", 0.2949, 0.588, 0.778], ["O", 0.8541, 0.7657, 0.7403], ["O", 0.9807, 0.2556, 0.9181], ["Si", 0.4421, 0.1429, 0.8303], ["O", 0.7304, 0.4189, 0.8727], ["Si", 0.9187, 0.2969, 0.8141], ["O", 0.6356, 0.8283, 0.6352], ["Si", 0.3352, 0.5248, 0.6507], ["N", 0.7734, 0.8292, 0.842], ["O", 0.3184, 0.1437, 0.9641], ["Si", 0.8224, 0.0069, 0.8475], ["N", 0.1588, 0.3811, 0.6392], ["O", 0.3505, 0.8577, 0.685], ["O", 0.3265, 0.1455, 0.6329], ["O", 0.6578, 0.6107, 0.6802], ["Si", 0.9541, 0.6953, 0.7281], ["Si", 0.8298, 0.7181, 0.6743], ["O", 0.5239, 0.8607, 0.9161], ["O", 0.4842, 0.1406, 0.796], ["Si", 0.2519, 0.5226, 0.8844], ["Ta", 0.5008, 0.9711, 0.8836], ["O", 0.6805, 0.3166, 0.6344], ["O", 0.8922, 0.3136, 0.6757], ["N", 0.5788, 0.2213, 0.6914], ["O", 0.3565, 0.698, 0.9634], ["O", 0.1328, 0.1297, 0.7241], ["O", 0.1314, 0.7931, 0.7275], ["O", 0.4323, 0.2636, 0.7392], ["O", 0.8134, 0.6855, 0.9633], ["O", 0.3664, 0.3867, 0.7007], ["Si", 0.6704, 0.6821, 0.9482], ["Si", 0.8627, 0.3889, 0.7559], ["O", 0.2674, 0.0324, 0.8336], ["O", 0.1396, 0.3209, 0.9648], ["O", 0.5096, 0.9798, 0.9659], ["O", 0.5122, 0.3786, 0.9023], ["Ta", 0.126, 0.9677, 0.938], ["Si", 0.1693, 0.8901, 0.8131], ["O", 0.9947, 0.4593, 0.9626], ["O", 0.0021, 0.8465, 0.813], ["O", 0.7036, 0.9739, 0.8745]]}, "definitions": "The barrier for holes is the channel's valence edge less the insulator's, and that for electrons is the insulator's conduction edge less the channel's. By our own rule, the glass's valence edge passes over one filled level for every 20 anions, which in oxides usually puts it 0.2 to 0.7 eV under the highest, and with nitrogen can put it further. Its conduction edge passes over up to as many empty levels that are spread over fewer than ten atoms.", "run_times": ["r²SCAN and HSE06 on the channel's crystal (8 atoms): 8 s on 16 vCPUs (Intel Xeon).", "melt, quench and vibrations of the glass with PET-MAD, 6 runs (120 atoms): 2,368 to 2,620 s each on 4 vCPUs (AMD EPYC).", "r²SCAN relaxation of the glass in the DFT code, 6 runs (120 atoms): 159 to 442 s each on 16 vCPUs (AMD EPYC, Intel Xeon).", "levels of the glass in the DFT code, once with HSE06 and twice with dielectric-dependent PBE0, 6 runs (120 atoms): 275 to 693 s each on 16 vCPUs (AMD EPYC, Intel Xeon).", "melt and quench of the insulator on the channel with PET-MAD, 10 runs (284 atoms): 1,143 to 1,599 s each on 16 vCPUs (AMD EPYC).", "r²SCAN relaxation of the stack in the DFT code, 10 runs (380 atoms): 215 to 979 s each on 16 vCPUs (Intel Xeon)."]}